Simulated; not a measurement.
{"formula": "Bi7Nb3O18", "space_group": "P1", "property": "point defect", "of": {"defect": "Cl on O's site", "site": ["O", "1a", 0.1171, 0.5028, 0.4337]}, "method": {"name": "r²SCAN supercell at one k-point, searched from several starting structures in PBEsol, relaxed in VASP, given its energies by single points in our DFT code, corrected for its size, and set against HSE06's band edges", "program": "VASP 6.6.1 for the supercells' structures, with our DFT code for their energies, our DFT code for the band edges and the permittivity, and pydefect 0.10.1 for the correction", "known_error": "Twenty donors' levels were 0.15 eV from measured ones on average, but the seven deeper than 0.1 eV were 0.4 off and the worst 1.4; formation energies were 0.5 eV off for Schottky and Frenkel pairs, nearly all in halides, and a like calculation of neutral oxygen vacancies was 0.8 eV off. All those tests but the oxygen vacancies' had VASP's energies for the supercells, and not our DFT code's. The cells weren't relaxed again in our DFT code, which would usually change the energies only slightly."}, "notes": ["Only the nearest neighbours are listed, so longer bonds may be left out. In such a compound of Bi and Nb, HSE06's gap may be too wide as well as too narrow, and the levels' depths err with it. The edges' error also passes into the formation energies of charged states, and of those with a shallow or localised carrier."], "caution": "Some of these results are doubtful; see the notes after them.", "values": {"host_band_gap_eV": 3.25, "stable_charges": [1, 0], "further_charges_may_be_stable": true, "transition_levels": [{"charges": "+1/0", "above_valence_band_eV": null, "below_conduction_band_eV": null}], "formation_energy_with_fermi_level_at_valence_band_top_eV": {"+1": -0.11, "0": null}, "formation_energy_with_fermi_level_in_mid_gap_eV": 1.52, "growth_for_these_energies": {"favours_the_defect": "most", "chemical_potentials_from_elements_at_0_K_eV": {"Cl": -2.43, "O": -2.15}, "in_equilibrium_with": ["elemental Bi", "solid Bi₄Nb₂O₁₁ (structure by analogy)", "solid Bi₄NbO₈Cl from the Materials Project"]}, "unpaired_electrons": {"+1": 0, "0": 1}}, "structure": {"cell": {"a": 6.668, "b": 7.623, "c": 16.656, "alpha": 103.24, "beta": 94.14, "gamma": 89.88}, "sites": [["Bi", "1a", 0, 0, 0], ["Bi", "1a", 0.0015, 0.4763, 0.9748], ["Bi", "1a", 0.1232, 0.5371, 0.6171], ["Bi", "1a", 0.1406, 0.034, 0.585], ["Bi", "1a", 0.2925, 0.9032, 0.7952], ["Bi", "1a", 0.3558, 0.3866, 0.7932], ["Bi", "1a", 0.4653, 0.7543, 0.0148], ["Bi", "1a", 0.4717, 0.2506, 0.0156], ["Bi", "1a", 0.6207, 0.8027, 0.6151], ["Bi", "1a", 0.6341, 0.2884, 0.5858], ["Bi", "1a", 0.6558, 0.0942, 0.1995], ["Bi", "1a", 0.7116, 0.5876, 0.1878], ["Bi", "1a", 0.9094, 0.7052, 0.4107], ["Bi", "1a", 0.9807, 0.2176, 0.4032], ["Nb", "1a", 0.1827, 0.8373, 0.1869], ["Nb", "1a", 0.1871, 0.3336, 0.1899], ["Nb", "1a", 0.4289, 0.4612, 0.4153], ["Nb", "1a", 0.4283, 0.9552, 0.409], ["Nb", "1a", 0.828, 0.6408, 0.7931], ["Nb", "1a", 0.832, 0.1337, 0.7889], ["O", "1a", 0.1171, 0.5028, 0.4337], ["O", "1a", 0.1224, 0.9274, 0.4429], ["O", "1a", 0.1278, 0.5774, 0.7581], ["O", "1a", 0.1327, 0.1736, 0.7752], ["O", "1a", 0.1322, 0.5953, 0.1989], ["O", "1a", 0.1592, 0.312, 0.0578], ["O", "1a", 0.1628, 0.7367, 0.0595], ["O", "1a", 0.2405, 0.0745, 0.1568], ["O", "1a", 0.2865, 0.8257, 0.6622], ["O", "1a", 0.3016, 0.9282, 0.2965], ["O", "1a", 0.3054, 0.9779, 0.9635], ["O", "1a", 0.3088, 0.3613, 0.2959], ["O", "1a", 0.3125, 0.4678, 0.9316], ["O", "1a", 0.3326, 0.3179, 0.644], ["O", "1a", 0.3511, 0.217, 0.4355], ["O", "1a", 0.4593, 0.9723, 0.5348], ["O", "1a", 0.4656, 0.6941, 0.39], ["O", "1a", 0.4696, 0.562, 0.5333], ["O", "1a", 0.4891, 0.3628, 0.1545], ["O", "1a", 0.4911, 0.7858, 0.1557], ["O", "1a", 0.5519, 0.0939, 0.8005], ["O", "1a", 0.5569, 0.6995, 0.7945], ["O", "1a", 0.6403, 0.0342, 0.0708], ["O", "1a", 0.6926, 1.0045, 0.3986], ["O", "1a", 0.6964, 0.3936, 0.3994], ["O", "1a", 0.7347, 0.5231, 0.0625], ["O", "1a", 0.7759, 0.1363, 0.6702], ["O", "1a", 0.7879, 0.5348, 0.6638], ["O", "1a", 0.8018, 0.4079, 0.8187], ["O", "1a", 0.8816, 0.7772, 0.5374], ["O", "1a", 0.8963, 0.8797, 0.7609], ["O", "1a", 0.9068, 0.1592, 0.9102], ["O", "1a", 0.9094, 0.8968, 0.1963], ["O", "1a", 0.9101, 0.2941, 0.2004], ["O", "1a", 0.9254, 0.7499, 0.9043], ["O", "1a", 0.9693, 0.2602, 0.5312]], "relaxed_in": "r²SCAN", "starting_structure": "a guess, made by putting other elements into another crystal's structure, and relaxing or resizing it with learned potentials"}, "ground_state": {"method": "r²SCAN", "program": "our DFT code", "energy_above_hull_meV_per_atom": 1, "magnetic_order": "none"}, "notes_on_the_results": {"notes": ["Charges from +1 to −1 were calculated, in a supercell of 112 atoms whose images lie 10.1 Å apart. There, at one mean-value k-point, away from Γ, VASP relaxed twelve defect structures with PBEsol, and then, with r²SCAN, the best at each charge that the defect held. A relaxation stops, often at its first step in the second functional, once it is predicted to gain under 4 meV more in the first or 8 meV in the second, and that gain is counted. One that runs out of steps may have up to 50 meV left. The size correction (after Kumagai and Oba) uses a static permittivity of 44 to 188 by axis. Of three sites it is on the one that is lowest at a charge of +1, by 0.10 and 1.56 eV in PBEsol. Its other charges were started only there, and on another site its levels may differ. Of the 36 sites that O has, only three were calculated.", "Aligned by the mean electrostatic potential, HSE06's valence-band top lies 0.46 eV below r²SCAN's, and its conduction-band bottom 0.32 eV above r²SCAN's, whose gap is 2.47 eV with the supercell's settings. These values leave out spin–orbit coupling, which hardly changes the ground state's gap. Unless it is said below, a deep level stays put while those edges move, so its depth changes by that edge's shift.", "The formation energies and levels are from single points in our DFT code with r²SCAN, at the same k-point, on the structures that VASP relaxed: the perfect cell's and the defect's at charges of +1, 0 and −1, and also as the trapped electron distorts it. The elements' energies are our DFT code's too, as the chemical potentials are. The structures, the spins, the orbitals that decide which states count and the relaxation that follows a capture are VASP's. So are r²SCAN's own gap and band edges above.", "It isn't known whether the defect can turn negative.", "At a charge of +1, it has 1 Nb at 2.59 Å, 3 Bi at 2.72 to 2.94 Å and 7 O at 2.92 to 3.12 Å, where O had 1 Nb at 2.14 Å, 3 Bi at 2.15 to 3.00 Å and 7 O at 2.68 to 3.21 Å, and lies 0.5 Å off the site, and 2 O atoms have moved 0.8 to 0.9 Å off their sites. At a charge of 0 the defect has the localised electron. 40% of its orbital is on one Nb, with 43% in all on four more Nb, up to 5.4 Å away. The first Nb's 5 bonds to O, of 1.84 to 2.02 Å, change by between −0.01 and +0.09 Å, and its bond to Cl, of 2.59 Å, lengthens by 0.01 Å.", "The following capture's numbers are only for information, and aren't settled, since the energy of one of its two charges isn't. At a charge of 0 the defect can capture a hole from the valence-band top, which frees 3.04 eV. The atoms then move, by 1.9 amu^½ Å in mass-weighted distance, and give 0.43 eV to phonons, so the emission peaks at 2.60 eV. Of that relaxation, 0.20 eV is the correction for the cell's size, mostly for the ions' polarisation beyond it. The motion and its forces are only those within the cell. By the forces that set off that motion, the phonons' mean energy is 78 meV, and so the Huang–Rhys factor is 5.6. That makes the band 0.43 eV wide at half its height in the cold, and 0.45 eV at 300 K. The two states' parabolas cross 3.9 eV up, which is the classical barrier to capture without light. Any error in HSE06's gap passes into these energies.", "At a charge of −1 the extra electrons spread widely from each of the search's usual starting structures that settled in PBEsol, whose conduction band lies too low. A DX centre isn't ruled out.", "At a charge of 0 the electron is loosely trapped. In our tests such ones came out up to 1.1 eV deeper than in HSE06, so that charge's energy and levels aren't settled.", "These numbers aren't settled, and are only for information. With the Fermi level at the valence-band top, the formation energy came out at 2.93 eV at a charge of 0. A localised carrier's energy is from an orbital of the distorted cell without it, and moves with its band edge from r²SCAN to HSE06. Counted from the valence-band top, the runs put the level (+1/0) at 3.04 eV.", "Cl₂ and O₂ are taken as no richer than at 1000 K and 1 bar, and all else is at 0 K. With the Fermi level less than 0.11 eV above the valence-band top its energy is below zero, so it would form until it had pushed the Fermi level back.", "The remaining notes are on the crystal's structure and ground state.", "Without spin–orbit coupling, a wide gap in r²SCAN of an oxide of Bi is typically within about 10% of the measured edge of absorption."]}, "run_times": {"this_property": ["Our DFT code, r²SCAN single point (56 atoms, 12 k-points): 19 s on 16 vCPUs (AMD EPYC).", "Our DFT code, r²SCAN single point, 5 runs (112 atoms, 1 k-point): from 57 s (charged cell) to 2.4 min on 4 vCPUs (Intel Xeon), summing to 8.2 min.", "Our DFT code, HSE06 single point with band energies (56 atoms, 12 k-points, bands at 2 k-points): 11 min on 32 vCPUs (AMD EPYC).", "Our DFT code, r²SCAN single point with band energies (56 atoms, 32 k-points, bands at 4 k-points): 67 s on 16 vCPUs (Intel Xeon).", "Our DFT code, r²SCAN single point with band energies (56 atoms, 32 k-points, bands at 12 k-points): 8.0 min on 4 vCPUs (Intel Xeon).", "Our DFT code, r²SCAN DFPT Γ-point phonons, permittivity and Born charges with their ground state (56 atoms, 24 k-points, further k-points of its own for the field's response): 92 min on 16 vCPUs (AMD EPYC).", "pydefect, finite-size charge corrections, 16 runs: 2 to 7 s each on 4 vCPUs, summing to 51 s.", "Its runs, timed or not, include those on the perfect crystal, and any on an element, but not those behind its hull of competing phases."]}}